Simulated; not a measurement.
{"material": "amorphous Al₀.₆Ta₀.₄O₁.₁₆N₀.₅ on Si", "family": "amorphous insulators on silicon, germanium and other cubic channels", "design": {"channel": "Si", "host": "Al", "guest": "Ta", "share": 0.4, "nitrogen": 0.3}, "what": "one periodic stack of amorphous Al₀.₆Ta₀.₄O₁.₁₆N₀.₅ and Si(001), with two interfaces", "formula": "Al29Ta19N28O65Si88", "method": "A stack is periodic, with two abrupt interfaces on Si(001), and has no native oxide, interlayer, hydrogen or fixed charge. The insulator has just enough extra anions to take the electrons of the faces' cut bonds. The insulator was melted and quenched between the faces by the learned potential PET-MAD, with every mass set to 25 u, under restraints that keep the channel whole, its back bonds free of anions, the anions apart and the film unpolarised. Then r²SCAN relaxed it for up to about eight steps at one k-point, with the channel's inner planes held, and lined up the two sides by the potentials at their atoms. The insulator's edges are medians over 6 cells of the glass alone, which PET-MAD quenched and r²SCAN relaxed. They are from PBE0 with 1/ε∞ of exact exchange, in one snapshot of PET-MAD's zero-point and 300 K vibrations. The channel's edges are HSE06's at r²SCAN's lattice, with the valence edge raised as spin–orbit coupling raises r²SCAN's. The code is our DFT code, but for the channel's lattice and spin–orbit shift and the glass's ε∞, which are VASP's.", "check_against_measurements": {"summary": "This method failed its check, against internal photoemission from one group on 12 channels and photoemission from seven groups on silicon. Between channels, a change in the insulator's conduction edge over the channel's valence edge was 0.68 eV off (root mean square), where 0.5 was allowed and predicting no change gives 0.70. A change of insulator was 0.69 eV off for electrons, against 0.64, and 0.87 for holes, against 0.92. Without silica, both were about twice as far off as predicting no change. Against internal photoemission, the conduction edges of insulators other than silica lay 0.5 eV too low on silicon, on average, and 0.5 eV too high on germanium. Barriers for holes were 0.7 eV too high on average, and Al₂O₃'s and HfO₂'s on silicon 0.9 to 2.3 eV too high. Nine of the alloy channels weren't compared, SiGe among them. The channel's gap, which the barrier for electrons subtracts, is unchecked, as are the density, the permittivity and the bonds.", "properties": {}}, "caveats": ["The potential feels no long-range field, and it sets where the ions near the interface end up, and so the interface's dipole. Melting eight pairs again in r²SCAN moved their mean barriers by up to 0.7 eV, and the standard errors leave that out.", "A stack has a gap if r²SCAN gives it over 0.3 eV at its one k-point. The others are averaged in, and the mean is unsound if they are the majority.", "By our own rule, a cell is partly crystallised if its cations' strongest Bragg peak is over half a perfect crystal's. Glassy ones have 0.15 to 0.4 of it, and some lie between.", "The hybrid's gaps of these glasses can miss those of real films by about 2 eV either way. Silica's is 9.9 eV against a measured 8.9 (Afanas'ev and Stesmans, 2000)."], "why_null": "On silicon, melts by this potential put the conduction edges of Al₂O₃, AlN and ZrO₂ 0.9 to 1.7 eV below those from internal photoemission, so such melts' barriers are left null where the cations are mostly Al or mostly Zr.", "against_photoemission": "This very pair wasn't compared. In the check's Al₂O₃ on Si, the insulator's conduction edge over the channel's valence edge is 1.37 eV below the median of 4 series of measurements (whose values span 0.6 eV), and the barrier for holes is 1.87 eV above the median of 6 series of measurements (whose values span 1.0 eV). Nitrogen moves the valence edge, and this design may miss by another amount.", "this_stack": {"electron_barrier_ev": null, "hole_barrier_ev": null, "r2scan_gap_at_one_k_point_ev": 0.573}, "mean_of_all_stacks": {"electron_barrier_ev": null, "hole_barrier_ev": null, "percent_with_a_gap": 60.0}, "partly_crystallised": false, "strongest_bragg_peak_of_the_cations": 0.331, "mean_atom_of_the_channel_faces": {"bonds_to_insulator_anions": 2.0, "bonds_to_insulator_cations": 0.188, "bonds_along_the_face": 0.0, "share_with_under_four_bonds": 0.0}, "largest_force_left_ev_angstrom": 0.123, "quench_ps": 13.8, "structure_from_learned_potential": {"lattice_angstrom": [[10.88, 0.0, 0.0], [0.0, 10.88, 0.0], [0.0, 0.0, 30.621]], "sites_fractional": [["Si", 0.0201, 0.02, 0.4442], ["Si", 0.2206, 0.2328, 0.4525], ["Si", 0.9605, 0.4903, 0.4531], ["Si", 0.2585, 0.7817, 0.4402], ["Si", 0.4824, 0.9723, 0.4474], ["Si", 0.7642, 0.2723, 0.4421], ["Si", 0.5102, 0.5145, 0.4433], ["Si", 0.7218, 0.723, 0.4389], ["Si", 0.1153, 0.379, 0.408], ["Si", 0.376, 0.1314, 0.4072], ["Si", 0.1235, 0.8869, 0.3958], ["Si", 0.3685, 0.6282, 0.4008], ["Si", 0.6226, 0.3788, 0.3984], ["Si", 0.8816, 0.1333, 0.4002], ["Si", 0.6204, 0.8753, 0.3985], ["Si", 0.8731, 0.6214, 0.3993], ["Si", 0.0038, 0.2562, 0.3561], ["Si", 0.2567, 0.009, 0.3558], ["Si", 0.0005, 0.7503, 0.3558], ["Si", 0.2436, 0.499, 0.3586], ["Si", 0.4984, 0.2473, 0.3572], ["Si", 0.7518, 0.0036, 0.3569], ["Si", 0.4969, 0.7477, 0.3547], ["Si", 0.7492, 0.4996, 0.354], ["Si", 0.125, 0.125, 0.3109], ["Si", 0.375, 0.375, 0.3109], ["Si", 0.125, 0.625, 0.3109], ["Si", 0.375, 0.875, 0.3109], ["Si", 0.625, 0.125, 0.3109], ["Si", 0.875, 0.375, 0.3109], ["Si", 0.625, 0.625, 0.3109], ["Si", 0.875, 0.875, 0.3109], ["Si", 0.0, 0.0, 0.2665], ["Si", 0.25, 0.25, 0.2665], ["Si", 0.0, 0.5, 0.2665], ["Si", 0.25, 0.75, 0.2665], ["Si", 0.5, 0.0, 0.2665], ["Si", 0.75, 0.25, 0.2665], ["Si", 0.5, 0.5, 0.2665], ["Si", 0.75, 0.75, 0.2665], ["Si", 0.125, 0.375, 0.2221], ["Si", 0.375, 0.125, 0.2221], ["Si", 0.125, 0.875, 0.2221], ["Si", 0.375, 0.625, 0.2221], ["Si", 0.625, 0.375, 0.2221], ["Si", 0.875, 0.125, 0.2221], ["Si", 0.625, 0.875, 0.2221], ["Si", 0.875, 0.625, 0.2221], ["Si", 0.0, 0.25, 0.1776], ["Si", 0.25, 0.0, 0.1776], ["Si", 0.0, 0.75, 0.1776], ["Si", 0.25, 0.5, 0.1776], ["Si", 0.5, 0.25, 0.1776], ["Si", 0.75, 0.0, 0.1776], ["Si", 0.5, 0.75, 0.1776], ["Si", 0.75, 0.5, 0.1776], ["Si", 0.125, 0.125, 0.1332], ["Si", 0.375, 0.375, 0.1332], ["Si", 0.125, 0.625, 0.1332], ["Si", 0.375, 0.875, 0.1332], ["Si", 0.625, 0.125, 0.1332], ["Si", 0.875, 0.375, 0.1332], ["Si", 0.625, 0.625, 0.1332], ["Si", 0.875, 0.875, 0.1332], ["Si", 0.0017, 0.0061, 0.0863], ["Si", 0.2485, 0.2438, 0.0873], ["Si", 0.9995, 0.502, 0.089], ["Si", 0.2489, 0.7511, 0.0874], ["Si", 0.5013, 0.9997, 0.0875], ["Si", 0.7513, 0.2506, 0.0867], ["Si", 0.4966, 0.5068, 0.0893], ["Si", 0.7461, 0.7518, 0.0886], ["Si", 0.1191, 0.3717, 0.0451], ["Si", 0.375, 0.1175, 0.0411], ["Si", 0.1359, 0.8856, 0.0422], ["Si", 0.3733, 0.6266, 0.0417], ["Si", 0.625, 0.3874, 0.0461], ["Si", 0.8804, 0.1327, 0.0388], ["Si", 0.626, 0.8756, 0.0416], ["Si", 0.8735, 0.6295, 0.0452], ["Si", 0.9804, 0.2874, 0.9922], ["Si", 0.2855, 0.9698, 0.9895], ["Si", 0.982, 0.7785, 0.0055], ["Si", 0.2637, 0.4727, 0.0017], ["Si", 0.4792, 0.2791, 0.0059], ["Si", 0.7689, 0.9862, 0.9973], ["Si", 0.4849, 0.7644, 0.9963], ["Si", 0.7663, 0.4926, 0.9992], ["N", 0.9622, 0.482, 0.8907], ["N", 0.0636, 0.2724, 0.944], ["O", 0.3447, 0.5262, 0.6752], ["N", 0.1713, 0.5942, 0.7318], ["Al", 0.6666, 0.1142, 0.5243], ["N", 0.2352, 0.0274, 0.651], ["O", 0.373, 0.3751, 0.9887], ["Al", 0.8999, 0.3547, 0.7736], ["O", 0.654, 0.9096, 0.6512], ["O", 0.5128, 0.0291, 0.7173], ["O", 0.6416, 0.4026, 0.7942], ["O", 0.5009, 0.5086, 0.859], ["Al", 0.9785, 0.3766, 0.6262], ["O", 0.8533, 0.7391, 0.6474], ["O", 0.7914, 0.5301, 0.5558], ["Al", 0.1724, 0.547, 0.6713], ["Al", 0.8577, 0.6599, 0.528], ["O", 0.4799, 0.7445, 0.5162], ["Ta", 0.1178, 0.4019, 0.9116], ["O", 0.6208, 0.6782, 0.6581], ["Ta", 0.3532, 0.7227, 0.5585], ["Al", 0.0013, 0.7528, 0.6207], ["Al", 0.5311, 0.0279, 0.7768], ["N", 0.8332, 0.3049, 0.7207], ["O", 0.293, 0.2444, 0.7069], ["Ta", 0.7805, 0.1021, 0.814], ["Ta", 0.2032, 0.7353, 0.8436], ["O", 0.6225, 0.613, 0.4465], ["Al", 0.4837, 0.7738, 0.8176], ["Al", 0.8056, 0.8677, 0.6834], ["O", 0.7505, 0.9753, 0.5418], ["Al", 0.627, 0.0594, 0.6729], ["Ta", 0.5128, 0.3066, 0.7708], ["O", 0.1745, 0.7341, 0.4794], ["O", 0.9174, 0.5153, 0.7948], ["O", 0.4859, 0.8952, 0.5832], ["O", 0.5554, 0.2324, 0.9643], ["O", 0.1427, 0.5651, 0.826], ["O", 0.6216, 0.6862, 0.7983], ["Ta", 0.6336, 0.8284, 0.5296], ["Al", 0.7394, 0.8011, 0.7859], ["Ta", 0.3475, 0.1977, 0.8503], ["N", 0.9658, 0.7611, 0.5576], ["Al", 0.9153, 0.9276, 0.5373], ["Ta", 0.122, 0.2784, 0.7101], ["Al", 0.6614, 0.6693, 0.9099], ["O", 0.0409, 0.728, 0.8719], ["N", 0.5382, 0.3221, 0.7121], ["N", 0.8649, 0.3861, 0.9777], ["O", 0.6342, 0.1597, 0.7819], ["Al", 0.819, 0.4264, 0.9201], ["O", 0.6917, 0.1865, 0.475], ["Al", 0.4006, 0.7687, 0.9141], ["Al", 0.991, 0.8768, 0.7782], ["O", 0.2366, 0.0023, 0.7346], ["Al", 0.2693, 0.9863, 0.7909], ["N", 0.381, 0.4422, 0.7808], ["N", 0.0003, 0.049, 0.5673], ["O", 0.9544, 0.945, 0.4824], ["O", 0.3039, 0.6376, 0.8881], ["N", 0.1062, 0.3918, 0.6635], ["O", 0.9131, 0.0074, 0.7959], ["N", 0.7448, 0.2438, 0.5617], ["O", 0.8555, 0.2542, 0.8147], ["Al", 0.9067, 0.1835, 0.5808], ["Ta", 0.3451, 0.5827, 0.7419], ["N", 0.4831, 0.1573, 0.8827], ["N", 0.3781, 0.8538, 0.9689], ["N", 0.2573, 0.5796, 0.5431], ["O", 0.0506, 0.8986, 0.6402], ["N", 0.4657, 0.4612, 0.4922], ["Ta", 0.3585, 0.0955, 0.6856], ["N", 0.2599, 0.3561, 0.8688], ["Al", 0.433, 0.0502, 0.5851], ["N", 0.2124, 0.828, 0.5645], ["O", 0.2723, 0.857, 0.8837], ["O", 0.3628, 0.883, 0.4558], ["Ta", 0.1557, 0.9841, 0.5909], ["O", 0.4201, 0.9171, 0.7979], ["Al", 0.5712, 0.7977, 0.621], ["O", 0.1214, 0.122, 0.4623], ["N", 0.3411, 0.6786, 0.8044], ["O", 0.1072, 0.6403, 0.633], ["Ta", 0.6935, 0.3839, 0.6923], ["Ta", 0.9401, 0.8309, 0.9208], ["Al", 0.1047, 0.9704, 0.6923], ["O", 0.8911, 0.7607, 0.8012], ["O", 0.7252, 0.5473, 0.9485], ["N", 0.7564, 0.7544, 0.4925], ["O", 0.7026, 0.0415, 0.9538], ["O", 0.7349, 0.5528, 0.865], ["O", 0.2849, 0.0766, 0.567], ["Al", 0.0805, 0.5154, 0.7748], ["Ta", 0.7422, 0.5955, 0.6192], ["O", 0.5599, 0.9832, 0.4941], ["Ta", 0.9078, 0.6159, 0.8527], ["O", 0.7235, 0.3089, 0.9014], ["O", 0.9224, 0.2228, 0.636], ["O", 0.8542, 0.3798, 0.4759], ["O", 0.8653, 0.4854, 0.639], ["Al", 0.1803, 0.9916, 0.8968], ["N", 0.6241, 0.4506, 0.6309], ["O", 0.0237, 0.9634, 0.8951], ["O", 0.0373, 0.7265, 0.9576], ["O", 0.4396, 0.6682, 0.6096], ["O", 0.7324, 0.792, 0.7285], ["O", 0.9905, 0.8801, 0.7212], ["O", 0.1466, 0.8673, 0.8024], ["N", 0.8772, 0.8805, 0.9792], ["O", 0.6965, 0.5359, 0.7203], ["O", 0.4692, 0.6979, 0.727], ["O", 0.0317, 0.1262, 0.7025], ["Al", 0.453, 0.5083, 0.6299], ["O", 0.5364, 0.6992, 0.9496], ["O", 0.687, 0.2154, 0.6541], ["O", 0.6623, 0.9381, 0.7973], ["O", 0.9794, 0.5746, 0.498], ["O", 0.524, 0.7651, 0.8739], ["O", 0.1937, 0.5015, 0.9549], ["O", 0.9691, 0.3409, 0.5679], ["O", 0.741, 0.0756, 0.8711], ["Al", 0.8315, 0.3795, 0.5387], ["O", 0.2267, 0.0395, 0.9475], ["Ta", 0.5833, 0.2689, 0.603], ["N", 0.6827, 0.7329, 0.5787], ["N", 0.8098, 0.7467, 0.8914], ["Al", 0.8727, 0.1686, 0.6877], ["Al", 0.1142, 0.6996, 0.5306], ["Ta", 0.339, 0.504, 0.8418], ["O", 0.2288, 0.0656, 0.8464], ["Ta", 0.3476, 0.4219, 0.532], ["O", 0.532, 0.1501, 0.5554], ["N", 0.4809, 0.1268, 0.6377], ["O", 0.2568, 0.2986, 0.499], ["N", 0.3993, 0.1638, 0.7912], ["Al", 0.6242, 0.6769, 0.7155], ["N", 0.4342, 0.3798, 0.5875], ["Al", 0.6273, 0.5339, 0.824], ["O", 0.7889, 0.0325, 0.6944], ["N", 0.0713, 0.3518, 0.7627], ["Ta", 0.6371, 0.167, 0.9146]]}, "structure_after_r2scan": {"lattice_angstrom": [[10.88, 0.0, 0.0], [0.0, 10.88, 0.0], [0.0, 0.0, 30.621]], "sites_fractional": [["Si", 0.0181, 0.0169, 0.4438], ["Si", 0.2187, 0.2271, 0.4512], ["Si", 0.9618, 0.4857, 0.4522], ["Si", 0.2614, 0.7804, 0.4409], ["Si", 0.4826, 0.9708, 0.4462], ["Si", 0.7631, 0.2687, 0.4418], ["Si", 0.5089, 0.5121, 0.4432], ["Si", 0.721, 0.7174, 0.4387], ["Si", 0.1164, 0.3761, 0.4077], ["Si", 0.3763, 0.1298, 0.407], ["Si", 0.1226, 0.8827, 0.3969], ["Si", 0.369, 0.6274, 0.4014], ["Si", 0.6208, 0.3759, 0.399], ["Si", 0.8806, 0.131, 0.4003], ["Si", 0.6209, 0.8723, 0.3987], ["Si", 0.8732, 0.619, 0.3992], ["Si", 0.0023, 0.2546, 0.3559], ["Si", 0.2554, 0.0063, 0.356], ["Si", 0.0003, 0.749, 0.3556], ["Si", 0.2443, 0.4989, 0.3583], ["Si", 0.4976, 0.2462, 0.3567], ["Si", 0.7507, 0.0021, 0.3567], ["Si", 0.4962, 0.7465, 0.3546], ["Si", 0.7476, 0.4973, 0.3542], ["Si", 0.125, 0.125, 0.3109], ["Si", 0.375, 0.375, 0.3109], ["Si", 0.125, 0.625, 0.3109], ["Si", 0.375, 0.875, 0.3109], ["Si", 0.625, 0.125, 0.3109], ["Si", 0.875, 0.375, 0.3109], ["Si", 0.625, 0.625, 0.3109], ["Si", 0.875, 0.875, 0.3109], ["Si", 0.0, 0.0, 0.2665], ["Si", 0.25, 0.25, 0.2665], ["Si", 0.0, 0.5, 0.2665], ["Si", 0.25, 0.75, 0.2665], ["Si", 0.5, 0.0, 0.2665], ["Si", 0.75, 0.25, 0.2665], ["Si", 0.5, 0.5, 0.2665], ["Si", 0.75, 0.75, 0.2665], ["Si", 0.125, 0.375, 0.2221], ["Si", 0.375, 0.125, 0.2221], ["Si", 0.125, 0.875, 0.2221], ["Si", 0.375, 0.625, 0.2221], ["Si", 0.625, 0.375, 0.2221], ["Si", 0.875, 0.125, 0.2221], ["Si", 0.625, 0.875, 0.2221], ["Si", 0.875, 0.625, 0.2221], ["Si", 0.0, 0.25, 0.1776], ["Si", 0.25, 0.0, 0.1776], ["Si", 0.0, 0.75, 0.1776], ["Si", 0.25, 0.5, 0.1776], ["Si", 0.5, 0.25, 0.1776], ["Si", 0.75, 0.0, 0.1776], ["Si", 0.5, 0.75, 0.1776], ["Si", 0.75, 0.5, 0.1776], ["Si", 0.125, 0.125, 0.1332], ["Si", 0.375, 0.375, 0.1332], ["Si", 0.125, 0.625, 0.1332], ["Si", 0.375, 0.875, 0.1332], ["Si", 0.625, 0.125, 0.1332], ["Si", 0.875, 0.375, 0.1332], ["Si", 0.625, 0.625, 0.1332], ["Si", 0.875, 0.875, 0.1332], ["Si", 0.004, 0.003, 0.0867], ["Si", 0.2515, 0.2407, 0.0874], ["Si", 0.0014, 0.4997, 0.0892], ["Si", 0.2507, 0.749, 0.0876], ["Si", 0.503, 0.9976, 0.0876], ["Si", 0.753, 0.2485, 0.087], ["Si", 0.4982, 0.5036, 0.0895], ["Si", 0.7488, 0.7487, 0.0892], ["Si", 0.1211, 0.3681, 0.0459], ["Si", 0.3774, 0.1136, 0.0403], ["Si", 0.1381, 0.8827, 0.0419], ["Si", 0.3738, 0.622, 0.0421], ["Si", 0.6256, 0.3829, 0.0462], ["Si", 0.8817, 0.1275, 0.0393], ["Si", 0.628, 0.8705, 0.0425], ["Si", 0.8744, 0.625, 0.0452], ["Si", 0.9834, 0.2806, 0.9943], ["Si", 0.2889, 0.9641, 0.9893], ["Si", 0.9848, 0.7733, 0.0066], ["Si", 0.2656, 0.467, 0.0023], ["Si", 0.4819, 0.2747, 0.0054], ["Si", 0.771, 0.9789, 0.999], ["Si", 0.4882, 0.7578, 0.998], ["Si", 0.7676, 0.4854, 0.0002], ["N", 0.965, 0.4712, 0.8924], ["N", 0.066, 0.2665, 0.9454], ["O", 0.3441, 0.5166, 0.6748], ["N", 0.1763, 0.5744, 0.7347], ["Al", 0.6631, 0.1033, 0.5236], ["N", 0.2374, 0.0144, 0.6529], ["O", 0.3743, 0.3698, 0.9885], ["Al", 0.9027, 0.3376, 0.7741], ["O", 0.6388, 0.8996, 0.6485], ["O", 0.5173, 0.0209, 0.7176], ["O", 0.6552, 0.3916, 0.7947], ["O", 0.51, 0.4877, 0.8603], ["Al", 0.9783, 0.3674, 0.6263], ["O", 0.848, 0.7313, 0.6451], ["O", 0.7929, 0.5213, 0.5552], ["Al", 0.1733, 0.5363, 0.6734], ["Al", 0.8563, 0.6527, 0.5278], ["O", 0.4774, 0.7392, 0.5142], ["Ta", 0.1232, 0.3912, 0.9121], ["O", 0.6183, 0.67, 0.6568], ["Ta", 0.3463, 0.7141, 0.5555], ["Al", 0.0011, 0.7436, 0.6213], ["Al", 0.5367, 0.0183, 0.7771], ["N", 0.8381, 0.2897, 0.72], ["O", 0.2918, 0.237, 0.706], ["Ta", 0.7874, 0.0823, 0.8157], ["Ta", 0.2089, 0.7141, 0.8469], ["O", 0.6242, 0.6068, 0.4485], ["Al", 0.4904, 0.7614, 0.8184], ["Al", 0.7793, 0.8539, 0.6772], ["O", 0.749, 0.9665, 0.5424], ["Al", 0.6217, 0.0522, 0.6708], ["Ta", 0.5255, 0.2951, 0.772], ["O", 0.192, 0.7339, 0.4843], ["O", 0.9251, 0.497, 0.797], ["O", 0.4749, 0.8839, 0.5826], ["O", 0.5563, 0.2304, 0.9627], ["O", 0.1552, 0.5417, 0.8289], ["O", 0.6254, 0.6733, 0.7981], ["Ta", 0.6317, 0.8198, 0.5277], ["Al", 0.744, 0.7872, 0.7839], ["Ta", 0.3547, 0.1806, 0.8507], ["N", 0.9654, 0.7512, 0.5581], ["Al", 0.9142, 0.9185, 0.5369], ["Ta", 0.119, 0.2631, 0.7097], ["Al", 0.6655, 0.6593, 0.9112], ["O", 0.0436, 0.7119, 0.8712], ["N", 0.545, 0.3096, 0.7131], ["N", 0.8667, 0.3777, 0.9801], ["O", 0.6446, 0.1465, 0.7827], ["Al", 0.8238, 0.4131, 0.9223], ["O", 0.6938, 0.1855, 0.4766], ["Al", 0.4079, 0.758, 0.9158], ["Al", 0.001, 0.8555, 0.7811], ["O", 0.2461, 0.9959, 0.737], ["Al", 0.2737, 0.9647, 0.7924], ["N", 0.3914, 0.4286, 0.7822], ["N", 0.9972, 0.038, 0.5686], ["O", 0.9532, 0.9414, 0.4825], ["O", 0.3129, 0.6219, 0.8896], ["N", 0.1036, 0.3816, 0.6649], ["O", 0.9175, 0.9844, 0.7977], ["N", 0.7423, 0.2359, 0.5622], ["O", 0.8639, 0.2337, 0.8148], ["Al", 0.9051, 0.1739, 0.581], ["Ta", 0.3495, 0.5702, 0.7445], ["N", 0.4924, 0.1392, 0.8819], ["N", 0.3824, 0.8463, 0.97], ["N", 0.2488, 0.5664, 0.5444], ["O", 0.0493, 0.8891, 0.6416], ["N", 0.4595, 0.4589, 0.4921], ["Ta", 0.3584, 0.0863, 0.6877], ["N", 0.2699, 0.3397, 0.87], ["Al", 0.4282, 0.0403, 0.586], ["N", 0.2092, 0.8175, 0.5678], ["O", 0.2797, 0.8404, 0.8852], ["O", 0.3622, 0.885, 0.456], ["Ta", 0.1521, 0.973, 0.5926], ["O", 0.4274, 0.904, 0.7984], ["Al", 0.559, 0.7826, 0.6183], ["O", 0.1196, 0.1176, 0.4624], ["N", 0.3481, 0.6624, 0.8056], ["O", 0.1012, 0.629, 0.6361], ["Ta", 0.6986, 0.3711, 0.6911], ["Ta", 0.9432, 0.8238, 0.922], ["Al", 0.1106, 0.9559, 0.694], ["O", 0.8927, 0.7411, 0.8009], ["O", 0.727, 0.535, 0.9489], ["N", 0.7595, 0.7492, 0.4924], ["O", 0.6999, 0.0323, 0.956], ["O", 0.737, 0.5447, 0.8657], ["O", 0.2793, 0.0693, 0.5694], ["Al", 0.0879, 0.4947, 0.7778], ["Ta", 0.7392, 0.5847, 0.6177], ["O", 0.5614, 0.9796, 0.4932], ["Ta", 0.9069, 0.6012, 0.8542], ["O", 0.7313, 0.2962, 0.9014], ["O", 0.9237, 0.2126, 0.6362], ["O", 0.8553, 0.3764, 0.4756], ["O", 0.8608, 0.473, 0.6385], ["Al", 0.1879, 0.9758, 0.8963], ["N", 0.6206, 0.4427, 0.6311], ["O", 0.0313, 0.9503, 0.8943], ["O", 0.0408, 0.7208, 0.9586], ["O", 0.4353, 0.6559, 0.6066], ["O", 0.7299, 0.7805, 0.7264], ["O", 0.0211, 0.8594, 0.7262], ["O", 0.156, 0.8474, 0.8058], ["N", 0.8806, 0.8755, 0.98], ["O", 0.6998, 0.5239, 0.7183], ["O", 0.4708, 0.6844, 0.7268], ["O", 0.0305, 0.1084, 0.703], ["Al", 0.4493, 0.4984, 0.629], ["O", 0.5413, 0.6914, 0.9513], ["O", 0.6868, 0.206, 0.6528], ["O", 0.6678, 0.9245, 0.7971], ["O", 0.9849, 0.5715, 0.4975], ["O", 0.5302, 0.7499, 0.8748], ["O", 0.1949, 0.4933, 0.9549], ["O", 0.9673, 0.331, 0.568], ["O", 0.7508, 0.0596, 0.8733], ["Al", 0.8306, 0.3697, 0.5384], ["O", 0.2345, 0.0316, 0.9458], ["Ta", 0.5806, 0.2594, 0.6014], ["N", 0.675, 0.7208, 0.577], ["N", 0.8144, 0.7347, 0.8939], ["Al", 0.8746, 0.1518, 0.687], ["Al", 0.1088, 0.6806, 0.5294], ["Ta", 0.3486, 0.4858, 0.8431], ["O", 0.2373, 0.0472, 0.8458], ["Ta", 0.3429, 0.4131, 0.5313], ["O", 0.5295, 0.1371, 0.5558], ["N", 0.4785, 0.1181, 0.638], ["O", 0.2548, 0.2906, 0.4984], ["N", 0.4108, 0.1547, 0.7921], ["Al", 0.6236, 0.6627, 0.7139], ["N", 0.4345, 0.3694, 0.5865], ["Al", 0.6317, 0.522, 0.8244], ["O", 0.7869, 0.0164, 0.6898], ["N", 0.0751, 0.3328, 0.7635], ["Ta", 0.6427, 0.1562, 0.9156]]}, "definitions": "The barrier for holes is the channel's valence edge less the insulator's, and that for electrons is the insulator's conduction edge less the channel's. By our own rule, the glass's valence edge passes over one filled level for every 20 anions, which in oxides usually puts it 0.2 to 0.7 eV under the highest, and with nitrogen can put it further. Its conduction edge passes over up to as many empty levels that are spread over fewer than ten atoms.", "run_times": ["r²SCAN and HSE06 on the channel's crystal in our DFT code (8 atoms): 26 s on 16 vCPUs (Intel Xeon).", "melt, quench and vibrations of the glass with PET-MAD, 6 runs (114 atoms): 4,423 to 4,719 s each on 4 vCPUs (AMD EPYC).", "r²SCAN relaxation of the glass in our DFT code, 6 runs (114 atoms): 211 to 469 s each on 16 vCPUs (AMD EPYC, Intel Xeon).", "levels of the glass in our DFT code, once with HSE06 and twice with dielectric-dependent PBE0, 6 runs (114 atoms): 229 to 441 s each on 16 vCPUs (AMD EPYC, Intel Xeon).", "melt and quench of the insulator on the channel with PET-MAD, 10 runs (229 atoms): 650 to 1,356 s each on 16 vCPUs (AMD EPYC, Intel Xeon).", "r²SCAN relaxation of the stack in our DFT code, 10 runs (229 atoms): 103 to 203 s each on 16 vCPUs (AMD EPYC, Intel Xeon)."]}